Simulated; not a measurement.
{"formula": "Mg2PtSn2", "space_group": "P-1", "property": "orbital make-up of the electronic states", "method": {"name": "r²SCAN, with Löwdin's projections of the states", "program": "our DFT code", "known_error": "In our tests on 61 crystals, our DFT code and VASP agreed within 0.05 eV on a centre and 1 point on a share nine times in ten, but another choice of orbitals often changes a share by 10 to 60% of itself, and typically moves a centre by 0.1 eV, or by 0.3 for an early metal's d and 0.7 for a metal's p."}, "notes": ["Our DFT code projects the states on free atoms' orbitals, made orthogonal by Löwdin's method, and our own script averages over energy, so counts and shares are approximate.", "A shell's centre is the mean energy of the middle 80% of its filled states, over all its element's atoms, and its marks are the means around their 10% and 90% points. Its count includes its share of the bonds, so a formally empty shell has one too.", "Energies are from the Fermi level, and states are counted down to −12 eV, or −17 for Sn 5s and Sn 5p. A shell may have gaps between its marks, so its centre is a mean and needn't be a level. Weight in a distant band can pull a mark far out, and the centre too.", "Densities of states are of both spins, and are converged to about 5%, except beside narrow peaks and in dips. Those at the Fermi level are averaged over about 0.1 eV, so beside a steep edge they take in its tail.", "The rest of the states lies in shells that aren't named, such as most elements' outer s, or in no orbital, as between the atoms. Most metals' empty p shells aren't projected on, so their neighbours' counts and shares take in part of that weight.", "These states are calculated without spin–orbit coupling, which would split Pt 5d and Sn 5p.", "The remaining notes are on the crystal's structure and ground state.", "The crystal's structure is within 0.1 Å of space group C2/m.", "r²SCAN puts grey tin, the reference for Sn, about 0.1 eV per atom too far below white tin, the metal (against the real difference in Mehl et al., arXiv:2010.07168). So a metal's formation energy can be about 0.1 eV too high for each Sn atom, as our fit to measured intermetallics also finds, with a wide scatter. That changes its energy above the hull only where elemental Sn is a competing phase."], "values": {"filled_shells": {"Pt 5d": {"electrons_per_atom": 9.2, "centre_eV": -3.74, "lower_mark_eV": -5.0, "upper_mark_eV": -2.2}, "Sn 5s": {"electrons_per_atom": 1.6, "centre_eV": -7.59, "lower_mark_eV": -10.0, "upper_mark_eV": -2.5}, "Sn 5p": {"electrons_per_atom": 3.3, "centre_eV": -3.07, "lower_mark_eV": -6.7, "upper_mark_eV": -0.6}}, "states_at_the_fermi_level_per_eV_per_atom": 0.35, "mean_states_per_eV_per_atom_in_ranges_from_the_fermi_level": {"−1.5 to 0 eV": 0.4, "−0.3 to 0 eV": 0.36, "0 to 0.3 eV": 0.3, "0 to 1.5 eV": 0.26}, "shares_at_the_fermi_level_percent": {"Sn 5p": 60, "Pt 5d": 12, "Sn 5s": 5, "the rest": 23}, "states_at_the_fermi_level_per_eV_per_atom_of_its_element": {"Pt 5d": 0.21, "Sn 5s": 0.046, "Sn 5p": 0.52}}, "structure": {"cell": {"a": 4.21, "b": 5.307, "c": 10.962, "alpha": 89.9, "beta": 79.14, "gamma": 66.6}, "sites": [["Mg", "2i", 0.0318, 0.2787, 0.1521], ["Mg", "2i", 0.3296, 0.1458, 0.6989], ["Pt", "2i", 0.3762, 0.4272, 0.3168], ["Sn", "2i", 0.1127, 0.7279, 0.5479], ["Sn", "2i", 0.3463, 0.6966, 0.1045]], "relaxed_in": "r²SCAN", "starting_structure": "a guess, made by putting other elements into a known structure and scaling its cell"}, "ground_state": {"method": "r²SCAN", "program": "our DFT code", "energy_above_hull_meV_per_atom": 81, "magnetic_order": "none"}, "notes_on_the_results": {"notes": ["Within 1.5 eV of the Fermi level the density of states, per eV and atom and averaged over about 0.1 eV, is highest (0.47) at −1.25 eV. Within 1.5 eV of the Fermi level it is lowest (0.18) at +0.90 eV."]}, "run_times": {"this_property": ["Our DFT code, r²SCAN single point with density of states (10 atoms, 288 k-points, 1,428-point k-mesh for the density of states): 64 s on 16 vCPUs (AMD EPYC)."]}}